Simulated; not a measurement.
{"formula": "Na2Pd2USe4", "space_group": "C2/m", "property": "Bader charges", "method": {"name": "r²SCAN, with Bader's analysis of the density", "program": "our DFT code", "known_error": "In our tests on over 100 crystals, our DFT code's and VASP's mean charges of an element differed by 0.01 e in the median, and by about 0.3 e at most, in perchlorates, where our DFT code's match a calculation with all the electrons."}, "notes": ["Sites are numbered by element in the order of the structure's list, and are given only where an element's atoms differ by 0.05 e or more.", "A Bader charge is not an oxidation state: in a salt it's usually smaller, and in an alloy it also counts how the atoms share the space.", "Our own script averages the atoms' charges, and gives any maximum of the density on a bond between two like atoms of a non-metal or metalloid to those atoms.", "The values leave out spin–orbit coupling.", "The remaining notes are on the crystal's structure and ground state.", "A partly filled 5f shell has several states in r²SCAN, and a calculation can end in one that is up to 0.1 eV per atom above the lowest, with another gap and another ranking of the magnetic orders. In our tests, r²SCAN's volumes for metals with moments on uranium ran from 4% too small to 7% too large.", "DFT can miss strong correlation in the 5f bands of uranium, so the real states at the Fermi level may be quite different.", "r²SCAN can give a metal moments that are too large, or that the real one lacks, and can choose the wrong order."], "caution": "Some of these results are doubtful; see the notes after them.", "values": {"mean_charges_e": null}, "structure": {"cell": {"a": 14.572, "b": 4.05, "c": 7.446, "beta": 111.99}, "sites": [["Na", "4i", 0.1335, 0, 0.5758], ["Pd", "4i", 0.3079, 0, 0.973], ["U", "2a", 0, 0, 0], ["Se", "4i", 0.2021, 0, 0.2276], ["Se", "4i", 0.4844, 0, 0.2519]], "relaxed_in": "r²SCAN", "starting_structure": "a calculated one from the Alexandria database"}, "ground_state": {"method": "r²SCAN", "program": "our DFT code", "energy_above_hull_meV_per_atom": 76, "magnetic_order": "antiferromagnetic"}, "notes_on_the_results": {"notes": ["A run for this analysis departs from the ground state's: a moment differs by 3.21 μB. So one of the two isn't converged, or they are in different states. For that reason its figures, which follow, don't count as the crystal's values.", "Bader charges, in e, as each element's mean: Na +0.87, Pd −0.07, U +1.92 and Se −0.88.", "Where an element's atoms differ, their charges by site are: Se1 −0.73 and Se2 −1.04.", "The atoms' regions have mean volumes, in Å³, of: Na 10.0, Pd 19.3, U 19.6 and Se 31.4.", "The remaining notes are on the crystal's structure and ground state.", "The ground state's moments on uranium are the spins alone, without the orbital moments that spin–orbit coupling brings. The real moments on uranium, and their order, may be quite different, and in many such metals they vanish."]}, "run_times": {"this_property": ["Our DFT code, r²SCAN single point with Bader charges, with its SCF unconverged (18 atoms, 252 k-points, spin-polarised): 13 min on 16 vCPUs (Intel Xeon).", "Our DFT code, r²SCAN single point with Bader charges (18 atoms, 252 k-points, spin-polarised): 8.7 min on 32 vCPUs (AMD EPYC).", "Together these used 8.2 vCPU-hours."]}}